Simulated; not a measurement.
{"formula": "ZnInGaSe2S2", "space_group": "P1", "property": "relaxed structure and formation energy", "method": {"name": "r²SCAN", "program": "dft", "known_error": "On compounds other than oxides and halides in our tests, it missed measured formation enthalpies by 0.06 eV per atom and volumes by 1.6% on average. Its competing phases and elements may have used any of our builds. Put on one zero, their energies agreed within 0.13 meV per atom in nine of ten, but about one magnetic run in fifty ended in another state."}, "notes": ["A learned potential took the relaxation's first steps, and DFT finished it. No distortion of lower symmetry was looked for, except any that an order of spins or orbitals brings, so the crystal may be unstable against one.", "The hull is built from a list of measured and predicted phases of these elements, in the same method. Most of those were relaxed by a learned potential and then loosely by DFT, which in a few left the potential's cell as it was.", "A label such as Se1 counts that element's sites, in the structure's order.", "Our list of phases has no other structure of this formula, so none was compared.", "The gap in r²SCAN is typically 20 to 30% too narrow, by our tests."], "values": {"formation_energy_eV_per_atom": -0.806, "energy_above_hull_meV_per_atom": 18, "cohesive_energy_eV_per_atom": 3.33, "band_gap_eV": 2.03, "gap_is_direct": true, "least_direct_gap_eV": 2.03, "density_g_per_cm3": 4.58, "volume_Å3_per_atom": 24.43, "magnetic_order": "none", "dimensions_of_bonding": 3, "is_polar": true, "nearest_neighbours_Å": {"Ga–S": 2.29, "Zn–S": 2.34, "Ga–Se": 2.41, "In–S": 2.49}, "neighbours": {"Zn": "2 S at 2.34 and 2.35 Å and 2 Se at 2.46 and 2.47 Å [ZnS₂Se₂ tetrahedron, angles 105 to 113°]", "In": "2 S at 2.49 Å and 2 Se at 2.59 Å [InS₂Se₂ tetrahedron]", "Ga": "2 S at 2.29 Å and 2 Se at 2.41 Å [GaS₂Se₂ tetrahedron, angles 103 to 117°]", "Se1 and Se2": "1 Ga at 2.41 Å, 1 Zn at 2.46 to 2.47 Å and 1 In at 2.59 Å", "S1 and S2": "1 Ga at 2.29 Å, 1 Zn at 2.34 to 2.35 Å and 1 In at 2.49 Å"}, "shortest_distances_of_other_pairs_Å": {"Zn–Ga": 3.82, "In–Ga": 3.84, "Zn–In": 3.92}, "lowest_mixture_of_other_formulas": [{"formula": "ZnGa2S4", "space_group": "I-4", "share_of_atoms": 0.5, "formation_energy_eV_per_atom": -0.891, "structure_is_from": "the Materials Project"}, {"formula": "ZnIn2Se4", "space_group": "I-4", "share_of_atoms": 0.5, "formation_energy_eV_per_atom": -0.757, "structure_is_from": "the Materials Project"}], "energy_above_that_mixture_meV_per_atom": 18}, "structure": {"cell": {"a": 5.618, "b": 5.656, "c": 6.658, "alpha": 114.23, "beta": 114.97, "gamma": 89.98}, "sites": [["Zn", "1a", 0, 0, 0], ["In", "1a", 0.5018, 0.4853, 0.0034], ["Ga", "1a", 0.7405, 0.2395, 0.5017], ["Se", "1a", 0.105, 0.6187, 0.7214], ["Se", "1a", 0.908, 0.8835, 0.2814], ["S", "1a", 0.3744, 0.3546, 0.2646], ["S", "1a", 0.631, 0.1053, 0.7386]], "relaxed_in": "r²SCAN", "before_relaxation": {"source": "a calculated one from the Open Quantum Materials Database", "space_group": "P1", "cell": {"a": 5.656, "b": 5.673, "c": 6.702, "alpha": 114.06, "beta": 114.92, "gamma": 90.02}, "sites": [["Zn", "1a", 0, 0, 0], ["In", "1a", 0.5007, 0.4831, 0.0014], ["Ga", "1a", 0.738, 0.2385, 0.5005], ["Se", "1a", 0.1048, 0.6191, 0.7178], ["Se", "1a", 0.9098, 0.8804, 0.2832], ["S", "1a", 0.3714, 0.3587, 0.2665], ["S", "1a", 0.6258, 0.0996, 0.7357]]}}, "notes_on_the_results": {"notes": ["Through its 2 Se and 2 S, Zn shares corners with 4 In and 4 Ga. Through its 2 Se and 2 S, In shares corners with 4 Zn and 4 Ga. Through its 2 Se and 2 S, Ga shares corners with 4 Zn and 4 In.", "The formation energy is relative to hcp Zn, tetragonal In, α-Ga, trigonal Se and orthorhombic S₈.", "No moments survive from a start with parallel spins.", "The band gap is direct, at Γ."]}, "run_times": {"relaxation_and_ground_state": ["The learned potential PET-MAD, first guess at the structure, which DFT may not use (7 atoms): 9 s on 4 vCPUs (AMD EPYC).", "r²SCAN single point (7 atoms, 4×4×4 k-mesh, spin-polarised): 23 s on 4 vCPUs (AMD EPYC).", "r²SCAN single point (7 atoms, 280 k-points): 12 s on 16 vCPUs (AMD EPYC).", "r²SCAN relaxation (7 atoms, 4×4×4 k-mesh, 5 steps): 23 s on 4 vCPUs (AMD EPYC).", "r²SCAN single point with band energies (7 atoms, 4×4×4 k-mesh, bands at 202 k-points): 16 s on 16 vCPUs (AMD EPYC).", "r²SCAN single point with band energies (7 atoms, 4×4×4 k-mesh, bands at 7 k-points): 13 s on 4 vCPUs (AMD EPYC).", "Together these used 12 vCPU-minutes."]}}